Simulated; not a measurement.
{"material": "amorphous SiO₂/largely crystalline HfO₂ with an oxide layer of 75% La and 25% Rb", "family": "dipole layers between amorphous silica and largely crystalline hafnia", "design": {"dopant": "Rb", "codopant": "La", "share": 75}, "added_cations_1e14_per_cm2": {"La": 5.44, "Rb": 1.81}, "method": "Learned potentials made this structure. NEP89 quenched the two films, and PET-MAD relaxed them, and then, with every mass set to 25 u, melted the middle of the stack at 5000 K, held it at 3200 K for 4.5 ps, cooled it to 1400 K in 9 ps and then to 100 K, and relaxed it. r²SCAN at 500 eV (PAW, Γ point, dipole correction) then relaxed it for up to 12 steps, towards 0.12 eV/Å. Atoms tagged 0 stayed where the potentials put them, and those tagged 2 moved as one body. The undoped stacks' and crystalline oxides' values were calculated beforehand in the DFT code, with the same PAW files. A threshold shift is the vacuum step of a blank, which is the same stack with a layer of HfO₂, less this stack's.", "check_against_measurements": "This method missed its check: for six elements, differences between mean shifts were 0.32 V off, where 0.25 was allowed and predicting no change gives 0.44. That supports a large change's direction, and not its size. The other quantities are unchecked. No measured shift was compared for Rb.", "limits": "There is no silicon channel, gate metal or fixed charge, and the layer was put at the interface by hand. The potentials have no explicit long-range electrostatics. PET-MAD's energies favour large dipoles more than r²SCAN's do, so it probably exaggerates differences between layers. The slab's free faces can set its gap. The melt's height is fixed by an assumed volume for each oxide, which the added thickness mostly repeats.", "note": "This is one small glass. Its step scatters from glass to glass by 0.6 to 1.2 V, depending on the layer, so only the mean of many is a prediction. A state's shares are as the DFT code divides it among the atoms, and another division would give other shares.", "zero_of_the_shifts": "The blank only adds HfO₂ to HfO₂, which should shift nothing, yet its vacuum step lies 0.26 ± 0.05 V from that of the stack with no layer, for an unknown cause. So the zero of these shifts is unsure by about that much, and those from the blank were mostly more negative than the measured ones.", "threshold_shift_of_all_cells_V": {"mean": -1.153, "standard_error": 0.085, "cells": 126, "mean_from_the_stack_with_no_layer": -0.885}, "r2SCAN": {"vacuum_step_hafnia_less_silica_eV": -1.623, "slab_gap_eV": 3.855, "highest_filled_state_shares": {"O": 0.94, "Si": 0.03, "Hf": 0.0, "La": 0.03, "Rb": 0.0}, "lowest_empty_state_shares": {"O": 0.4, "Si": 0.0, "Hf": 0.6, "La": 0.0, "Rb": 0.0}, "threshold_shift_V": 0.596, "largest_force_left_eV_per_angstrom": 0.11, "dopants": {"La": {"effective_coordination_number": 5.29, "oxygen_bond_angstrom": 2.41, "share_of_its_oxygens_on_Si": 0.48, "share_of_its_oxygens_on_Hf": 0.55}, "Rb": {"effective_coordination_number": 6.73, "oxygen_bond_angstrom": 2.883, "share_of_its_oxygens_on_Si": 0.93, "share_of_its_oxygens_on_Hf": 0.27}}, "Si_O_Si_bridges": 41, "oxygens_on_one_Si": 14, "O_O_bonds": 0}, "structure_from_the_learned_potentials": {"cell_angstrom": [10.5, 10.5, 29.0], "elements": "O Si O Si O O O O O O Si O Si O O O O Si O Si O O O Si O O Si O O O O Si Si Si O O Si O Si O O O O O O O Si Si Si O Si O Si Si O Si O O O O Si O Si Si O O O O O O Si O O Hf O O O O O O O Hf O O Hf O O Hf Hf Hf Hf O O O O O Hf O O O O O Hf O Hf Hf Hf O Hf O Hf Hf O O O Hf O Hf Hf O O O O Hf O O O O O O Hf O O Hf O O Hf O O Hf Hf O O O O O La O O O Rb O O La O O Rb La La La O La", "tags": "100011000101101101011011100110011111000111001110001001111000010000000100112112122211122211122211212112212121122112112112212212222112221121122211111111111111111111", "positions_angstrom": [[2.305, 5.436, 11.735], [8.499, 0.38, 6.373], [6.005, 5.307, 7.965], [9.253, 5.872, 6.908], [6.866, 8.604, 12.289], [6.772, 3.615, 10.008], [2.183, 1.842, 8.153], [8.112, 10.235, 7.816], [0.698, 2.908, 6.233], [6.582, 9.068, 9.536], [9.8, 2.844, 7.08], [8.613, 5.188, 10.144], [0.995, 2.248, 9.273], [5.594, 0.103, 7.346], [10.493, 4.363, 12.241], [9.35, 1.107, 14.823], [1.512, 9.627, 7.822], [7.53, 8.916, 10.855], [10.091, 1.973, 8.417], [9.328, 6.57, 9.768], [4.351, 3.927, 9.632], [7.318, 10.379, 5.361], [6.734, 1.136, 9.539], [2.511, 6.61, 12.811], [8.321, 10.348, 11.081], [7.854, 5.862, 6.076], [1.434, 7.113, 6.058], [1.167, 1.286, 10.568], [2.553, 8.316, 9.806], [1.994, 0.681, 5.793], [9.397, 4.352, 7.446], [1.762, 1.082, 12.081], [0.472, 1.171, 14.941], [0.895, 4.905, 11.037], [3.074, 1.907, 12.392], [4.224, 10.097, 10.676], [5.011, 2.874, 6.158], [5.503, 6.865, 5.858], [4.252, 7.87, 5.865], [8.697, 7.818, 10.594], [2.019, 9.929, 12.097], [1.132, 3.767, 9.855], [9.069, 6.907, 8.171], [4.816, 9.271, 5.15], [0.344, 6.274, 10.273], [3.371, 7.878, 12.194], [6.403, 8.671, 13.885], [2.5, 8.381, 8.214], [2.096, 2.129, 6.549], [8.59, 2.023, 6.35], [3.109, 9.092, 11.111], [5.71, 4.23, 5.577], [5.738, 3.947, 8.841], [7.994, 3.994, 11.014], [7.606, 4.356, 12.511], [7.57, 1.298, 10.993], [8.713, 2.48, 11.031], [1.685, 7.072, 7.678], [0.053, 6.23, 5.94], [9.991, 10.393, 6.067], [1.025, 9.971, 6.292], [5.147, 9.67, 14.049], [6.66, 10.376, 8.528], [6.28, 5.552, 6.364], [3.852, 8.416, 7.332], [5.303, 1.534, 5.276], [3.381, 3.003, 6.124], [5.571, 2.79, 7.702], [1.128, 8.597, 5.464], [0.827, 2.528, 15.705], [5.718, 0.02, 5.723], [2.946, 6.941, 5.373], [0.929, 2.038, 19.296], [6.63, 6.726, 19.699], [6.385, 9.025, 22.03], [8.13, 5.035, 20.196], [9.894, 7.901, 16.548], [6.383, 3.778, 22.032], [6.063, 0.246, 17.901], [8.136, 3.452, 23.843], [8.135, 8.704, 23.844], [4.633, 4.892, 22.325], [4.564, 5.179, 20.151], [1.14, 10.197, 20.225], [9.916, 0.74, 19.693], [9.884, 9.026, 22.027], [1.142, 1.01, 23.79], [8.134, 10.141, 22.317], [0.352, 6.644, 15.28], [2.7, 0.933, 19.592], [7.974, 3.834, 18.237], [9.887, 1.052, 21.836], [4.636, 1.01, 23.79], [2.882, 3.779, 22.033], [2.788, 10.001, 18.091], [8.486, 1.997, 18.927], [4.636, 10.14, 22.318], [7.57, 9.188, 14.949], [1.132, 3.45, 23.85], [9.956, 10.328, 17.89], [6.554, 8.103, 18.187], [6.384, 6.302, 21.841], [2.884, 7.556, 23.422], [4.619, 4.598, 16.392], [2.884, 2.303, 23.417], [4.812, 9.104, 18.181], [9.885, 2.306, 23.418], [8.44, 7.53, 19.744], [0.915, 8.98, 17.493], [1.13, 8.703, 23.844], [1.134, 4.891, 22.325], [9.894, 6.234, 19.704], [6.168, 2.951, 19.048], [2.887, 1.056, 21.83], [8.07, 10.387, 20.237], [2.787, 6.551, 19.794], [4.63, 3.45, 23.846], [4.688, 4.155, 18.38], [3.448, 6.178, 16.126], [9.888, 3.775, 22.031], [8.127, 1.013, 23.788], [1.936, 7.82, 16.142], [1.14, 6.263, 23.794], [1.133, 10.142, 22.317], [1.07, 7.555, 19.01], [2.889, 6.306, 21.838], [2.883, 9.03, 22.035], [9.884, 6.302, 21.84], [8.136, 6.262, 23.796], [6.559, 5.41, 18.115], [6.509, 1.07, 19.684], [6.383, 1.053, 21.832], [4.636, 8.7, 23.844], [6.385, 7.554, 23.422], [7.951, 3.085, 16.429], [6.173, 7.147, 14.388], [9.885, 7.558, 23.42], [4.648, 0.106, 20.079], [3.4, 2.613, 18.601], [6.382, 2.305, 23.415], [8.136, 4.892, 22.323], [4.635, 6.259, 23.8], [1.138, 7.234, 13.475], [4.442, 7.76, 19.646], [6.414, 1.606, 12.036], [9.705, 4.966, 18.104], [9.187, 3.596, 13.991], [9.147, 5.703, 15.001], [1.176, 10.323, 15.523], [1.192, 5.206, 20.219], [9.765, 9.246, 13.089], [3.002, 5.524, 18.106], [3.426, 6.277, 14.108], [7.465, 7.008, 16.21], [4.396, 7.966, 16.568], [1.571, 5.25, 15.88], [5.07, 4.056, 13.519], [3.106, 9.182, 14.526], [4.526, 1.881, 10.632], [1.255, 3.684, 17.673], [0.723, 1.297, 13.297], [8.025, 0.536, 16.519]]}, "structure_after_r2SCAN": {"cell_angstrom": [10.5, 10.5, 29.0], "elements": "O Si O Si O O O O O O Si O Si O O O O Si O Si O O O Si O O Si O O O O Si Si Si O O Si O Si O O O O O O O Si Si Si O Si O Si Si O Si O O O O Si O Si Si O O O O O O Si O O Hf O O O O O O O Hf O O Hf O O Hf Hf Hf Hf O O O O O Hf O O O O O Hf O Hf Hf Hf O Hf O Hf Hf O O O Hf O Hf Hf O O O O Hf O O O O O O Hf O O Hf O O Hf O O Hf Hf O O O O O La O O O Rb O O La O O Rb La La La O La", "tags": "100011000101101101011011100110011111000111001110001001111000010000000100112112122211122211122211212112212121122112112112212212222112221121122211111111111111111111", "positions_angstrom": [[2.403, 5.386, 11.518], [8.499, 0.38, 6.373], [6.005, 5.307, 7.965], [9.253, 5.872, 6.908], [6.78, 8.482, 12.18], [6.803, 3.574, 9.957], [2.183, 1.842, 8.153], [8.112, 10.235, 7.816], [0.698, 2.908, 6.233], [6.58, 9.029, 9.473], [9.8, 2.844, 7.08], [8.646, 5.144, 10.103], [0.998, 2.223, 9.255], [5.594, 0.103, 7.346], [10.587, 4.326, 12.178], [9.282, 0.849, 14.606], [1.512, 9.627, 7.822], [7.503, 8.854, 10.799], [10.091, 1.973, 8.417], [9.338, 6.542, 9.751], [4.368, 3.932, 9.653], [7.318, 10.379, 5.361], [6.736, 1.109, 9.561], [2.61, 6.517, 12.628], [8.295, 10.278, 11.082], [7.854, 5.862, 6.076], [1.434, 7.113, 6.058], [1.191, 1.253, 10.537], [2.56, 8.302, 9.799], [1.994, 0.681, 5.793], [9.397, 4.352, 7.446], [1.792, 1.014, 12.037], [0.386, 0.918, 14.824], [0.938, 4.883, 10.945], [3.079, 1.865, 12.37], [4.277, 10.082, 10.62], [5.011, 2.874, 6.158], [5.503, 6.865, 5.858], [4.252, 7.87, 5.865], [8.696, 7.775, 10.579], [2.084, 9.87, 12.056], [1.134, 3.752, 9.769], [9.069, 6.907, 8.171], [4.816, 9.271, 5.15], [0.359, 6.263, 10.227], [3.486, 7.823, 12.116], [6.386, 8.487, 13.783], [2.5, 8.381, 8.214], [2.096, 2.129, 6.549], [8.59, 2.023, 6.35], [3.183, 9.062, 11.072], [5.71, 4.23, 5.577], [5.738, 3.947, 8.841], [8.012, 3.952, 10.958], [7.63, 4.311, 12.45], [7.582, 1.241, 11.007], [8.727, 2.428, 11.014], [1.685, 7.072, 7.678], [0.053, 6.23, 5.94], [9.991, 10.393, 6.067], [1.025, 9.971, 6.292], [5.177, 9.535, 14.038], [6.66, 10.376, 8.528], [6.28, 5.552, 6.364], [3.852, 8.416, 7.332], [5.303, 1.534, 5.276], [3.381, 3.003, 6.124], [5.571, 2.79, 7.702], [1.128, 8.597, 5.464], [0.686, 2.236, 15.665], [5.718, 0.02, 5.723], [2.946, 6.941, 5.373], [0.806, 1.746, 19.056], [6.475, 6.42, 19.443], [6.253, 8.718, 21.758], [8.016, 4.721, 19.938], [9.85, 7.6, 16.313], [6.251, 3.472, 21.759], [5.927, -0.022, 17.653], [8.004, 3.145, 23.57], [8.003, 8.397, 23.571], [4.501, 4.586, 22.053], [4.464, 4.89, 19.903], [1.004, 9.891, 19.944], [9.785, 0.447, 19.406], [9.752, 8.72, 21.754], [1.01, 0.703, 23.518], [8.002, 9.834, 22.044], [0.35, 6.401, 15.004], [2.572, 0.646, 19.325], [7.849, 3.562, 17.982], [9.755, 0.745, 21.563], [4.504, 0.703, 23.517], [2.75, 3.473, 21.76], [2.685, 9.73, 17.827], [8.35, 1.698, 18.625], [4.504, 9.833, 22.045], [7.612, 8.946, 14.789], [1.0, 3.143, 23.578], [9.812, 10.032, 17.625], [6.427, 7.819, 17.975], [6.252, 5.996, 21.568], [2.752, 7.249, 23.149], [4.51, 4.292, 16.169], [2.752, 1.996, 23.145], [4.709, 8.828, 17.972], [9.753, 1.999, 23.146], [8.298, 7.224, 19.499], [0.796, 8.704, 17.268], [0.998, 8.396, 23.572], [1.002, 4.584, 22.052], [9.765, 5.964, 19.442], [6.06, 2.671, 18.809], [2.755, 0.75, 21.557], [7.942, 10.104, 19.973], [2.662, 6.28, 19.544], [4.498, 3.143, 23.573], [4.578, 3.852, 18.135], [3.385, 5.908, 15.914], [9.756, 3.468, 21.759], [7.995, 0.706, 23.515], [1.872, 7.535, 15.968], [1.008, 5.956, 23.521], [1.001, 9.836, 22.044], [0.949, 7.261, 18.787], [2.757, 5.999, 21.565], [2.751, 8.724, 21.763], [9.752, 5.995, 21.568], [8.004, 5.955, 23.523], [6.44, 5.128, 17.855], [6.39, 0.791, 19.425], [6.251, 0.746, 21.559], [4.504, 8.393, 23.571], [6.253, 7.247, 23.15], [7.798, 2.859, 16.158], [6.14, 6.962, 14.259], [9.753, 7.252, 23.147], [4.527, -0.198, 19.829], [3.285, 2.327, 18.375], [6.25, 1.998, 23.143], [8.004, 4.585, 22.05], [4.503, 5.953, 23.527], [1.219, 7.11, 13.275], [4.307, 7.477, 19.428], [6.453, 1.569, 12.071], [9.558, 4.72, 17.832], [9.212, 3.365, 13.814], [9.147, 5.46, 14.788], [1.084, 10.052, 15.35], [1.063, 4.899, 19.941], [9.821, 9.044, 12.932], [2.912, 5.25, 17.875], [3.471, 6.078, 13.917], [7.51, 6.747, 16.02], [4.294, 7.72, 16.358], [1.522, 4.981, 15.617], [5.163, 3.83, 13.509], [3.121, 8.986, 14.476], [4.548, 1.879, 10.633], [1.148, 3.485, 17.527], [0.714, 1.191, 13.218], [7.864, 0.347, 16.254]]}, "run_times": ["melt and quench of 2 cells with the learned potential PET-MAD, 64 runs (162 atoms): 1,971 to 5,144 s each on 4 vCPUs (AMD EPYC, Intel Xeon).", "r²SCAN relaxation, 126 runs (162 atoms): 99 to 1,410 s each on 16 vCPUs (AMD EPYC, Intel Xeon).", "HSE06 single point, 4 runs (162 atoms): 381 to 1,614 s each on 16 vCPUs (AMD EPYC, Intel Xeon)."]}